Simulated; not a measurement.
{"molecule": "NiCp2", "what": "How bis(cyclopentadienyl)nickel ionises, takes up an electron and breaks into ions, in the gas", "formula": "C10H10Ni", "ligands": {"Cp": "cyclopentadienyl"}, "about": "Each species is calculated as one molecule in vacuum, in its lowest form found. Molecules are chosen to fill series, and some have never been made.", "series": ["The ions of MCp2, in the gas", "The ions of NiCpX, in the gas", "The ions of NiX2, in the gas", "The ions of NiCp₂₋ₙ(allyl)ₙ, in the gas", "The ions of NiCp₂₋ₙHₙ, in the gas", "The ions of NiCp₂₋ₙFₙ, in the gas", "The ions of NiCp₂₋ₙ(OH)ₙ, in the gas", "Ions by the loss of Cp from MCp2, in the gas", "Ions by the loss of Cp from NiCpX, in the gas", "Ions by the loss of X from NiCpX, in the gas", "Ions by the loss of X from NiX2, in the gas"], "method": {"program": "PySCF 2.15.1, with density fitting. Our own code converges most of its orbitals, by direct minimisation, moves the atoms, and does some of its sums in a faster order.", "structures": "Relaxed in ωB97X-D3(BJ) and def2-TZVP (def2-SVP on C and H past 12 atoms), with core potentials beyond Kr, and with diffuse s and p functions for an anion. Differences of its forces gave the harmonic vibrations. Hirshfeld's charges and spins rest on spherical, spin-restricted Hartree–Fock atoms in their ground configurations, with fractional fillings.", "search": "A neutral's shapes, conformers and spins were searched with the learned potential OrbMol-v2, and then with DFT. Each ion was relaxed in its likely spins, first in def2-SVP, from the neutral's structure, from forms that the potential proposed and, with up to 8 atoms, from stretched and bent ones. It's the lowest form that any start reached, even if its bonds changed. Other isomers weren't searched for, and may lie lower.", "energies": "Differences of single points on those structures, with all electrons and scalar relativity (X2C), in x2c-TZVPPall with diffuse s, p and d functions (on H, x2c-TZVPall with a diffuse s). Each electronic state is the lowest found in ωB97X-D3(BJ), and the other methods start from it. Open shells are unrestricted, and so is a singlet where that was found to lower it. The main method is ωB97M-V, whose VV10 term is added after convergence, and B2GP-PLYP is a double hybrid. Each species has the spin that is lowest in ωB97M-V, unless all three other functionals put another lower. PBE0, and r²SCAN more so, tend to spread a hole or an extra electron too widely, which makes such ions too stable. An anion counts only if it holds its electron, in ωB97M-V and at its own structure, since the energy of one that doesn't depends on the basis.", "shared_terms": "Every method's value includes the same spin–orbit shift, from two-component X2C with Boettger's screening, in a split-valence basis, with 30% exact and 70% non-collinear Slater exchange, whose spin part is scaled where a transition metal's spin would otherwise change. In tests that scaling itself lowered a state by up to 0.14 eV (2% of an ionisation energy), and which states had it isn't recorded. The shift can also miss much of a degenerate level's lowering, which matters most in small radicals of heavy metals. Adiabatic values and thresholds are for 0 K, with the same unscaled zero-point energies. Vertical ones have none. An affinity is positive where the anion lies below the neutral.", "neutrals_whose_search_was_refined_in_PBE0-D3(BJ)_in_dft": ["NiCp2", "NiCp", "Cp"]}, "checks_against_measurements": ["On 24 measured vertical ionisation energies of transition metals' compounds (d⁰ and d¹⁰ halides and oxides, metallocenes and two carbonyls), ωB97M-V is off by a mean of 0.22 eV (2.3%), which passes the limit of 5% that was set beforehand, as do its trends. Its mean signed error is -0.7%, and its largest is 0.64 eV. Its differences between related molecules are 32% off, and 27 of the 30 that are clearly not zero have the right sign. The other methods' mean errors are PBE0-D3(BJ) 3.5% on 24, r²SCAN-D4 4.2% on 24, B2GP-PLYP-D3(BJ) 4.2% on 24, CCSD(T) 1.6% on 16.", "On 23 measured adiabatic ionisation energies of transition metals' compounds (small oxides, carbonyls, Cp compounds and three monofluorides), ωB97M-V is off by a mean of 0.22 eV (2.9%), which passes the limit of 5% that was set beforehand, as do its trends. Its mean signed error is -1.8%, and its largest is 0.68 eV. Its differences between related molecules are 16% off, and 37 of the 38 that are clearly not zero have the right sign. The other methods' mean errors are PBE0-D3(BJ) 2.4% on 23, r²SCAN-D4 2.7% on 23, B2GP-PLYP-D3(BJ) 7.1% on 23, CCSD(T) 1.7% on 14.", "On 36 measured adiabatic electron affinities of transition metals' compounds (mostly oxides and carbonyls, with only two halides), ωB97M-V is off by a mean of 0.20 eV (9.8%), which passes the limit of 12% that was set beforehand, as do its trends. It had no case like this one, so this counts as unchecked.", "On 14 measured vertical detachment energies (two thirds of them of metal halides' closed-shell anions), ωB97M-V is off by a mean of 0.13 eV (2.7%), but that is too few to judge. It gave no value for 1 more. Its mean signed error is -2.0%, and its largest is 0.22 eV. Its differences between related molecules are 17% off, and 5 of the 5 that are clearly not zero have the right sign. The other methods' mean errors are PBE0-D3(BJ) 11.1% on 14, r²SCAN-D4 15.0% on 14, B2GP-PLYP-D3(BJ) 5.4% on 14, CCSD(T) 1.2% on 14.", "On 16 measured thresholds of dissociative ionisation (of halomethanes, three hydrides and three carbonyls), ωB97M-V is off by a mean of 0.25 eV (2.1%), which passes the limit of 3% that was set beforehand, as do its trends. It had no case like this one, so this counts as unchecked.", "Vertical affinities and the other thresholds have no check of their own."], "check_of_the_search": "120 of these molecules, of up to 25 atoms, were drawn at random and calculated again from other starts, with twice the search. Of 63 main-group ones, 59 kept their ionisation energies and adiabatic affinity within 0.05 eV (about 0.5% of an ionisation energy), and in 1 a value changed by over 0.2 eV or only one search found the ion. Of 57 with a transition metal, 54 kept their ionisation energies and adiabatic affinity within 0.05 eV (about 0.5% of an ionisation energy), and in none a value changed by over 0.2 eV or only one search found the ion.", "check_in_a_second_code": "Psi4 1.11 repeated ωB97M-V's single points for 56 small molecules drawn at random, from its own first guess and with no search for the electronic state. Of 99 adiabatic ionisation energies and affinities, 88 agree within 0.02 eV (about 0.2% of an ionisation energy, or 1% of an affinity), and 9 differ by over 0.1 eV. In 8 of those Psi4's total energies are the higher, as they would be if it stopped in a higher state. The median difference is 0.3 meV. ", "doubts": ["Some of these results are doubtful; see the notes after them."], "ionisation": {"vertical_ionisation_energy": {"eV": {"ωB97M-V": 6.92, "PBE0-D3(BJ)": 6.77, "r²SCAN-D4": 6.45, "B2GP-PLYP-D3(BJ)": 6.96}, "agreement": "They agree on its sign, and span 0.51 eV (7% of ωB97M-V's).", "of_which_eV": {"spin–orbit": 0.0}}, "adiabatic_ionisation_energy": {"eV": {"ωB97M-V": 6.59, "PBE0-D3(BJ)": 6.47, "r²SCAN-D4": 6.15, "B2GP-PLYP-D3(BJ)": 6.5}, "agreement": "They agree on its sign, and span 0.44 eV (7% of ωB97M-V's).", "of_which_eV": {"zero-point": 0.02, "spin–orbit": 0.0}}, "the_ion's_relaxation_from_the_neutral's_structure_in_ωB97M-V_eV": -0.35, "the_orbital_that_is_emptied_in_ωB97M-V": {"percent_on": {"C 2p": 73, "Ni 3d": 26}, "rms_radius_Å": 2.1, "without_that_electron_it_is_a": "doublet"}}, "attachment": {"vertical_electron_affinity": {"eV": {"ωB97M-V": 0.11, "PBE0-D3(BJ)": 0.01, "r²SCAN-D4": 0.0, "B2GP-PLYP-D3(BJ)": 0.64}, "agreement": "They leave its sign open, as one is within 0.05 eV of zero, and span 0.64 eV (582% of ωB97M-V's).", "of_which_eV": {"spin–orbit": 0.04}}, "adiabatic_electron_affinity": {"the_ion_is": "rearranged", "eV": {"ωB97M-V": 0.64, "PBE0-D3(BJ)": 0.58, "r²SCAN-D4": 0.46, "B2GP-PLYP-D3(BJ)": 1.23}, "agreement": "They agree on its sign, and span 0.77 eV (120% of ωB97M-V's).", "of_which_eV": {"zero-point": 0.12, "spin–orbit": 0.0}}, "anion's_vertical_detachment_energy": {"the_ion_is": "rearranged", "eV": {"ωB97M-V": 1.64, "PBE0-D3(BJ)": 1.46, "r²SCAN-D4": 1.39, "B2GP-PLYP-D3(BJ)": 2.18}, "agreement": "They agree on its sign, and span 0.79 eV (48% of ωB97M-V's).", "of_which_eV": {"spin–orbit": 0.0}}, "the_ion's_relaxation_from_the_neutral's_structure_in_ωB97M-V_eV": -0.45, "the_extra_electron's_orbital_in_the_relaxed_anion_in_ωB97M-V": {"percent_on": {"Ni 3d": 71, "C 2p": 20, "Ni 4s": 8}, "rms_radius_Å": 1.6, "without_that_electron_it_is_a": "triplet"}, "notes": ["NiCp2⁻ has 2 stretched or broken Ni–C bonds (2.83, 2.84 Å).", "A spectrum is unlikely to show the adiabatic value, since that form is so unlike the neutral, and a barrier may lie between them."]}, "breaking": {"a_threshold_is": "The least energy that an electron has to bring, for two parts at rest in their lowest forms. An ion can appear later than that, since no barrier or rate of breaking is calculated, and attachment happens only at the molecule's resonances, which aren't calculated either. A negative threshold means that the step gives out energy. To break a bond into neutrals or an ion pair, an electron usually has to excite the molecule first, which can take several eV more than the energy given. Only the breaks that are listed were calculated, and another, such as one within a ligand or the loss of H2 or HX, may need less.", "breaks": [{"parts": [{"species": "NiCp", "name": "(cyclopentadienyl)nickel", "spins": {"NiCp": "doublet", "NiCp⁺": "triplet", "NiCp⁻": "triplet"}, "in_ωB97M-V_eV": {"adiabatic ionisation energy": 6.92, "adiabatic electron affinity": 0.61}}, {"species": "Cp", "name": "cyclopentadienyl radical", "spins": {"Cp": "doublet", "Cp⁺": "triplet", "Cp⁻": "singlet"}, "in_ωB97M-V_eV": {"adiabatic ionisation energy": 8.32, "adiabatic electron affinity": 1.78}}], "thresholds": [{"bond dissociation energy at 0 K": "NiCp2 → NiCp + Cp", "eV": {"ωB97M-V": 3.38, "PBE0-D3(BJ)": 3.48, "r²SCAN-D4": 3.81, "B2GP-PLYP-D3(BJ)": 3.01}, "agreement": "They agree on its sign, and span 0.80 eV (24% of ωB97M-V's).", "of_which_eV": {"zero-point": -0.21, "spin–orbit": -0.04}}, {"dissociative ionisation": "e⁻ + NiCp2 → NiCp⁺ + Cp + 2 e⁻", "eV": {"ωB97M-V": 10.31, "PBE0-D3(BJ)": 10.25, "r²SCAN-D4": 10.41, "B2GP-PLYP-D3(BJ)": 10.41}, "agreement": "They agree on its sign, and span 0.16 eV (2% of ωB97M-V's).", "of_which_eV": {"zero-point": -0.13, "spin–orbit": 0.0}, "dissociation_energy_of_NiCp2⁺_into_these_in_ωB97M-V_eV": 3.71}, {"dissociative ionisation": "e⁻ + NiCp2 → NiCp + Cp⁺ + 2 e⁻", "eV": {"ωB97M-V": 11.7, "PBE0-D3(BJ)": 11.73, "r²SCAN-D4": 12.0, "B2GP-PLYP-D3(BJ)": 11.2}, "agreement": "They agree on its sign, and span 0.80 eV (7% of ωB97M-V's).", "of_which_eV": {"zero-point": -0.13, "spin–orbit": -0.04}, "dissociation_energy_of_NiCp2⁺_into_these_in_ωB97M-V_eV": 5.11}, {"dissociative attachment": "e⁻ + NiCp2 → NiCp⁻ + Cp", "eV": {"ωB97M-V": 2.77, "PBE0-D3(BJ)": 2.73, "r²SCAN-D4": 2.9, "B2GP-PLYP-D3(BJ)": 2.31}, "agreement": "They agree on its sign, and span 0.59 eV (21% of ωB97M-V's).", "of_which_eV": {"zero-point": -0.26, "spin–orbit": -0.04}, "dissociation_energy_of_NiCp2⁻_into_these_in_ωB97M-V_eV": 3.41}, {"dissociative attachment": "e⁻ + NiCp2 → NiCp + Cp⁻", "eV": {"ωB97M-V": 1.6, "PBE0-D3(BJ)": 1.75, "r²SCAN-D4": 2.12, "B2GP-PLYP-D3(BJ)": 1.17}, "agreement": "They agree on its sign, and span 0.95 eV (59% of ωB97M-V's).", "of_which_eV": {"zero-point": -0.21, "spin–orbit": -0.04}, "dissociation_energy_of_NiCp2⁻_into_these_in_ωB97M-V_eV": 2.23}, {"ion pair": "e⁻ + NiCp2 → NiCp⁺ + Cp⁻ + e⁻", "eV": {"ωB97M-V": 8.52, "PBE0-D3(BJ)": 8.51, "r²SCAN-D4": 8.72, "B2GP-PLYP-D3(BJ)": 8.57}, "agreement": "They agree on its sign, and span 0.21 eV (2% of ωB97M-V's).", "of_which_eV": {"zero-point": -0.13, "spin–orbit": 0.0}}]}], "notes": ["In ωB97M-V the lowest dissociative ionisation here is e⁻ + NiCp2 → NiCp⁺ + Cp + 2 e⁻, at 10.31 eV. It's the lowest in the other methods too.", "In ωB97M-V the lowest dissociative attachment here is e⁻ + NiCp2 → NiCp + Cp⁻, at 1.60 eV. It's the lowest in the other methods too."]}, "structures": [{"species": "NiCp2", "spin": "triplet", "⟨S²⟩_in_ωB97M-V": 2.01, "spins_relaxed": ["singlet", "triplet"], "electronic_energies_of_other_low_spins_over_this_one_eV": {"singlet": {"ωB97M-V": 0.45, "PBE0-D3(BJ)": 0.41, "r²SCAN-D4": 0.35, "B2GP-PLYP-D3(BJ)": 0.42, "note": "This is a mixture of spins (⟨S²⟩ is 1.01 in ωB97M-V), so the pure singlet's gap may differ much. It's probably about twice as large."}}, "in_ωB97X-D3(BJ)": {"parts": [{"part": "Ni", "count": 1, "Hirshfeld_charge_e": 0.23, "Hirshfeld_spin": 1.34}, {"part": "Cp", "count": 2, "distances_Å": {"Ni–C": [2.195, 2.196, 2.196, 2.196, 2.196]}, "Hirshfeld_charge_e": -0.11, "Hirshfeld_spin": 0.33}], "angles_degrees": {"Cp–Ni–Cp": [180]}, "zero_point_energy_eV": 4.587, "atoms_Å": "Ni 0.000 0.000 0.000; C 2.032 0.714 -0.428; C 2.101 -0.317 0.551; C 1.592 -1.512 -0.032; C 1.207 -1.219 -1.371; C 1.479 0.157 -1.616; H 2.336 1.751 -0.289; H 2.468 -0.208 1.571; H 1.498 -2.478 0.465; H 0.770 -1.922 -2.080; H 1.285 0.692 -2.545; C -2.158 -0.349 -0.208; C -1.887 1.026 -0.456; C -1.332 1.586 0.730; C -1.260 0.556 1.710; C -1.770 -0.640 1.130; H -2.577 -1.058 -0.922; H -2.061 1.555 -1.393; H -1.008 2.618 0.861; H -0.867 0.660 2.722; H -1.840 -1.611 1.621"}}, {"species": "NiCp2⁺", "spin": "doublet", "⟨S²⟩_in_ωB97M-V": 0.78, "spins_relaxed": ["doublet", "quartet"], "starts_relaxed": {"by the learned potential": 28, "by DFT": 3}, "in_ωB97X-D3(BJ)": {"parts": [{"part": "Ni", "count": 1, "Hirshfeld_charge_e": 0.24, "Hirshfeld_spin": 0.65}, {"part": "Cp", "count": 2, "distances_Å": {"Ni–C": [2.057, 2.091, 2.094, 2.125, 2.126]}, "Hirshfeld_charge_e": 0.38, "Hirshfeld_spin": 0.17}], "angles_degrees": {"Cp–Ni–Cp": [180]}, "zero_point_energy_eV": 4.608, "atoms_Å": "Ni 0.000 0.000 0.000; C -0.377 -1.980 0.677; C 0.489 -1.248 1.560; C 1.704 -0.935 0.859; C 1.531 -1.343 -0.476; C 0.235 -1.995 -0.590; H -1.364 -2.369 0.926; H 0.286 -1.027 2.609; H 2.558 -0.396 1.268; H 2.241 -1.206 -1.292; H -0.178 -2.424 -1.503; C -1.689 0.933 -0.891; C -1.556 1.325 0.453; C -0.267 1.982 0.609; C 0.378 1.992 -0.642; C -0.458 1.265 -1.556; H -2.527 0.392 -1.330; H -2.287 1.171 1.247; H 0.118 2.402 1.539; H 1.368 2.393 -0.859; H -0.226 1.058 -2.602"}}, {"species": "NiCp2⁻", "spin": "doublet", "⟨S²⟩_in_ωB97M-V": 0.76, "spins_relaxed": ["doublet", "quartet"], "starts_relaxed": {"by the learned potential": 24, "by DFT": 4}, "in_ωB97X-D3(BJ)": {"parts": [{"part": "Ni", "count": 1, "Hirshfeld_charge_e": 0.13, "Hirshfeld_spin": 0.89}, {"part": "Cp", "count": 1, "distances_Å": {"Ni–C": [2.141, 2.183, 2.482, 2.553, 2.733]}, "Hirshfeld_charge_e": -0.55, "Hirshfeld_spin": 0.06}, {"part": "Cp", "count": 1, "distances_Å": {"Ni–C": [2.06, 2.349, 2.375, 2.826, 2.84]}, "Hirshfeld_charge_e": -0.58, "Hirshfeld_spin": 0.05}], "angles_degrees": {"Cp–Ni–Cp": [177]}, "zero_point_energy_eV": 4.472, "atoms_Å": "Ni 0.000 0.000 0.000; C 2.583 0.712 -0.537; C 2.424 -0.293 0.451; C 1.653 -1.356 -0.112; C 1.307 -0.975 -1.451; C 1.883 0.308 -1.697; H 3.089 1.671 -0.396; H 2.829 -0.270 1.466; H 1.444 -2.320 0.359; H 0.779 -1.595 -2.179; H 1.782 0.881 -2.622; C -2.790 -0.449 -0.022; C -2.179 0.778 -0.406; C -1.446 1.277 0.722; C -1.559 0.300 1.766; C -2.413 -0.740 1.302; H -3.396 -1.087 -0.672; H -2.327 1.303 -1.353; H -1.004 2.273 0.816; H -1.138 0.389 2.771; H -2.673 -1.644 1.860"}}], "notes_on_the_results": {"doubts": ["ωB97M-V's vertical ionisation energy is 0.42 eV (6%) above the measured value that our check had for this molecule. Either may be at fault.", "ωB97M-V's adiabatic ionisation energy is 0.36 eV (6%) above the measured value that our check had for this molecule. Either may be at fault.", "In the reference determinant of B2GP-PLYP-D3(BJ), NiCp2⁺ is a mixture of spins (⟨S²⟩ is 1.25, against 0.75 for a pure doublet), which makes B2GP-PLYP-D3(BJ) less sure.", "NiCp2⁺ keeps 1 imaginary mode, of up to 107i cm⁻¹, which pushing the atoms that way didn't remove.", "The singlet of NiCp⁻ lies too close to its triplet to be sure of its spin.", "In the reference determinant of B2GP-PLYP-D3(BJ), NiCp2⁺ at the neutral's structure is a mixture of spins (⟨S²⟩ is 1.41, against 0.75 for a pure doublet), which makes B2GP-PLYP-D3(BJ) less sure."]}, "run_times": ["ωB97X-D3(BJ) relaxations of a neutral species, with its vibrations, and its single points in four functionals and with spin–orbit coupling, and its ions at that structure, its Hartree–Fock orbitals and its dipole in small fields, in PySCF (21 atoms): 1,640 s on 16 vCPUs (Intel Xeon).", "search over the ions' shapes, conformers and spins, with the learned potential OrbMol-v2, 3 runs (10 to 21 atoms): 28 to 195 s each on 4 vCPUs (AMD EPYC).", "ωB97X-D3(BJ) relaxations of a cation, with its vibrations, and its single points in four functionals and with spin–orbit coupling, in PySCF (21 atoms): 1,623 s on 16 vCPUs (Intel Xeon).", "ωB97X-D3(BJ) relaxations of an anion, with its vibrations, and its single points in four functionals and with spin–orbit coupling, in PySCF (21 atoms): 2,333 s on 16 vCPUs (Intel Xeon).", "ωB97X-D3(BJ) relaxations of a neutral species, with its vibrations, and its single points in four functionals and with spin–orbit coupling, and its ions at that structure, its Hartree–Fock orbitals and its dipole in small fields, in PySCF (11 atoms): 1,673 s on 8 vCPUs (AMD EPYC).", "ωB97X-D3(BJ) relaxations of a cation, with its vibrations, and its single points in four functionals and with spin–orbit coupling, in PySCF (11 atoms): 1,756 s on 8 vCPUs (AMD EPYC).", "ωB97X-D3(BJ) relaxations of an anion, with its vibrations, and its single points in four functionals and with spin–orbit coupling, in PySCF (11 atoms): 2,367 s on 8 vCPUs (AMD EPYC).", "ωB97X-D3(BJ) relaxations of a neutral species, with its vibrations, and its single points in four functionals and with spin–orbit coupling, and its ions at that structure, its Hartree–Fock orbitals and its dipole in small fields, in PySCF (10 atoms): 519 s on 4 vCPUs (AMD EPYC).", "ωB97X-D3(BJ) relaxations of a cation, with its vibrations, and its single points in four functionals and with spin–orbit coupling, in PySCF (10 atoms): 537 s on 4 vCPUs (AMD EPYC).", "ωB97X-D3(BJ) relaxations of an anion, with its vibrations, and its single points in four functionals and with spin–orbit coupling, in PySCF (10 atoms): 441 s on 4 vCPUs (AMD EPYC)."]}